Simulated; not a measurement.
{"material": "amorphous Hf₈₁La₁₃Si₆ oxide", "family": "amorphous high-κ oxides", "design": {"base": "Hf", "second": "Si", "second_percent": 6, "third": "La", "third_percent": 13, "fourth": null, "fourth_percent": 0, "nitrogen": 0}, "nominal_atomic_percent": {"Hf": 27.6, "La": 4.43, "O": 65.93, "Si": 2.04}, "method": "One cell of this glass, which learned potentials quenched from the melt and DFT then relaxed. One cell's values scatter about the glass's. Springs kept the hot anions from pairing. So fast a quench leaves more disorder than a real glass has, and the composition may really crystallise or unmix. VASP then calculated the cells in r²SCAN+rVV10 at one k-point, without spin. A cell counts as relaxed if no force is over 0.15 eV/Å. A learned potential proposes how the ions follow a strain or a field, and directions in which it slides are pinned. That can leave one cell's modulus a fifth too high. The moduli are Voigt's averages, an upper bound. Neighbours are counted within 1.32 times the cation's usual distance to its three nearest anions, and their means are over the cations. The mean bond length averages each kind of bond's median. The formation energy is from the elements' crystals and molecules, whose runs had their own cutoff and k-meshes, with no correction. The electrons' responses are plain r²SCAN's. The spectrum is of independent electrons on a finer mesh, with the empty bands raised by HSE06's shift. Tauc's line is fitted where α is 30,000 to 200,000 per cm, and no gap is given where it ends well below the cells' lowest transitions. The index is at 633 nm, from ε∞ in a finite field, with that spectrum's dispersion.", "check_against_measurements": {"summary": "Against measurements on dense films and bulk glasses of oxides and oxynitrides, this method's mean error, and its root-mean-square error in a change, were: density 1% low and 5% (45 cases); Young's modulus 18% low and 21% (29 cases); index 1% high and 3% (34 cases); dielectric constant κ 3% low and 37% (76 cases); Tauc gap 13% low and 23% (31 cases, and 1 with no value). Over amorphous materials of all sorts, they were 1% high and 2% for 50 bond lengths, and 1% high and 13% for 53 coordination numbers. No formation energy or thermal conductivity was compared.", "properties": {"density": {"bar": "met", "least_change_taken_as_resolved": "12%"}, "Young's modulus": {"bar": "missed, with an error in a change of 21% (23% among films), against a bar of 11% and 64% for predicting no change", "least_change_taken_as_resolved": "26%"}, "refractive index": {"bar": "missed, with an error in a change of 4.1% among films, against a bar of 3.5% and 19% for predicting no change", "least_change_taken_as_resolved": "7%"}, "dielectric constant κ": {"bar": "missed, with an error in a change of 37% (45% among films), against a bar of 15% and 90% for predicting no change", "least_change_taken_as_resolved": "57%"}, "Tauc gap": {"bar": "missed, with an error in a change of 23%, against a bar of 9% and 39% for predicting no change", "least_change_taken_as_resolved": "26%"}, "mean bond length": {"bar": "missed, with an error in a change of 2.7% among films, against a bar of 2% and 22% for predicting no change", "least_change_taken_as_resolved": "4%"}, "mean coordination number": {"bar": "missed, with an error in a change of 13% (15% among films), against a bar of 10% and 69% for predicting no change", "least_change_taken_as_resolved": "17%"}}}, "atoms_in_the_cell": {"Hf": 28, "La": 4, "O": 66, "Si": 2}, "density_g_per_cm3": 8.278, "youngs_modulus_gpa": 126.888, "mean_coordination": 6.118, "mean_bond_length_angstrom": 2.13, "formation_energy_ev_per_atom": -3.692, "static_dielectric_constant": 15.747, "refractive_index": 2.011, "tauc_gap_ev": 5.672, "bulk_modulus_gpa": 110.817, "shear_modulus_gpa": 48.462, "electronic_dielectric_constant": 3.936, "hse06_gap_between_levels_at_gamma_ev": 5.714, "failures": [], "structure_from_the_learned_potential": {"cubic_cell_side_angstrom": 11.06, "positions_angstrom": {"Hf": [[6.254, 9.848, 8.489], [3.826, 4.341, 5.633], [6.998, 7.703, 3.581], [2.054, 2.129, 2.994], [7.842, 2.084, 6.824], [5.804, 2.168, 3.727], [0.587, 10.237, 2.409], [6.306, 3.271, 9.676], [9.739, 8.94, 10.03], [1.784, 7.179, 0.226], [6.804, 6.827, 6.944], [4.655, 1.551, 7.268], [0.912, 1.317, 10.491], [3.249, 9.54, 6.567], [10.05, 6.241, 2.244], [8.683, 9.808, 2.208], [3.517, 3.976, 10.737], [1.618, 7.296, 4.184], [1.919, 3.125, 7.963], [6.482, 4.473, 1.61], [6.61, 10.414, 5.171], [3.988, 10.438, 3.502], [0.791, 7.784, 7.86], [3.988, 6.254, 8.381], [3.414, 5.074, 2.676], [10.88, 10.999, 7.604], [8.689, 1.077, 9.912], [6.135, 11.004, 0.791]], "La": [[6.096, 7.44, 0.001], [10.021, 5.543, 6.049], [9.404, 5.204, 9.849], [9.491, 2.281, 2.187]], "O": [[6.731, 8.915, 6.668], [0.648, 8.161, 9.895], [10.849, 0.924, 5.874], [8.212, 5.753, 7.722], [2.818, 4.903, 7.337], [0.469, 3.506, 6.519], [2.194, 6.651, 2.188], [5.142, 5.761, 6.675], [1.653, 3.198, 10.046], [2.889, 8.925, 4.656], [11.052, 6.158, 0.54], [2.993, 2.371, 6.471], [8.036, 9.485, 4.158], [7.632, 6.612, 5.112], [3.968, 1.513, 3.147], [0.195, 2.59, 3.925], [8.819, 4.75, 1.954], [1.841, 9.201, 1.157], [8.289, 2.972, 9.058], [4.448, 5.422, 0.956], [5.198, 4.176, 3.279], [2.48, 11.038, 10.478], [5.684, 7.628, 8.618], [9.234, 3.107, 5.665], [8.777, 7.714, 2.524], [4.143, 10.354, 1.393], [8.078, 10.063, 9.426], [6.424, 6.442, 2.174], [2.568, 3.565, 1.531], [1.44, 9.879, 7.071], [9.946, 0.095, 2.999], [0.32, 8.521, 3.304], [5.235, 3.069, 0.397], [7.176, 2.71, 2.364], [10.219, 9.013, 7.938], [2.645, 3.707, 4.114], [0.666, 7.235, 5.935], [9.073, 0.91, 7.828], [3.899, 2.547, 8.926], [6.84, 9.194, 1.509], [1.034, 1.353, 8.363], [7.195, 4.789, 10.786], [6.008, 0.165, 3.056], [2.012, 0.066, 3.524], [3.505, 8.324, 10.697], [6.573, 0.384, 7.146], [6.194, 2.862, 7.69], [4.977, 4.879, 9.431], [0.028, 5.801, 3.853], [5.209, 2.842, 5.53], [5.466, 8.926, 4.118], [4.33, 10.595, 7.969], [8.557, 7.377, 10.33], [6.608, 1.222, 10.158], [2.926, 7.833, 7.611], [10.54, 10.995, 9.767], [5.608, 9.773, 10.388], [7.319, 1.311, 4.965], [10.059, 2.219, 10.926], [8.168, 0.375, 0.948], [3.325, 6.053, 4.517], [2.635, 5.84, 10.001], [0.918, 1.219, 1.476], [4.496, 11.012, 5.448], [10.933, 6.034, 8.184], [10.177, 9.432, 0.916]], "Si": [[3.081, 9.794, 0.241], [10.775, 2.471, 5.482]]}}, "structure_relaxed_by_dft": {"cubic_cell_side_angstrom": 11.017, "positions_angstrom": {"Hf": [[6.223, 9.825, 8.467], [3.826, 4.331, 5.617], [6.961, 7.682, 3.577], [2.049, 2.125, 2.974], [7.802, 2.094, 6.818], [5.792, 2.156, 3.721], [0.588, 10.196, 2.393], [6.281, 3.26, 9.639], [9.708, 8.895, 9.99], [1.781, 7.145, 0.229], [6.784, 6.802, 6.926], [4.627, 1.544, 7.249], [0.896, 1.314, 10.432], [3.244, 9.499, 6.535], [10.029, 6.242, 2.245], [8.639, 9.775, 2.203], [3.503, 3.944, 10.689], [1.611, 7.26, 4.17], [1.893, 3.133, 7.933], [6.478, 4.456, 1.615], [6.585, 10.385, 5.165], [3.967, 10.401, 3.487], [0.796, 7.755, 7.828], [3.977, 6.234, 8.36], [3.42, 5.05, 2.666], [10.824, 10.947, 7.557], [8.646, 1.055, 9.868], [6.091, 10.981, 0.795]], "La": [[6.097, 7.4, 0.005], [9.969, 5.532, 6.024], [9.386, 5.151, 9.828], [9.462, 2.271, 2.162]], "O": [[6.717, 8.889, 6.651], [0.654, 8.135, 9.857], [10.797, 0.918, 5.833], [8.181, 5.728, 7.715], [2.806, 4.895, 7.31], [0.461, 3.502, 6.481], [2.191, 6.616, 2.177], [5.13, 5.735, 6.646], [1.626, 3.199, 10.011], [2.857, 8.896, 4.623], [11.015, 6.125, 0.533], [2.971, 2.362, 6.455], [8.005, 9.446, 4.155], [7.611, 6.582, 5.101], [3.96, 1.51, 3.117], [0.188, 2.597, 3.89], [8.792, 4.749, 1.95], [1.843, 9.154, 1.135], [8.256, 2.946, 8.991], [4.466, 5.392, 0.95], [5.198, 4.16, 3.291], [2.471, 10.998, 10.413], [5.661, 7.606, 8.582], [9.182, 3.104, 5.629], [8.723, 7.687, 2.5], [4.119, 10.318, 1.384], [8.041, 10.009, 9.407], [6.39, 6.412, 2.191], [2.573, 3.545, 1.519], [1.442, 9.847, 7.057], [9.91, 0.088, 3.003], [0.302, 8.442, 3.237], [5.231, 3.031, 0.409], [7.162, 2.686, 2.352], [10.163, 8.961, 7.902], [2.639, 3.696, 4.101], [0.636, 7.236, 5.904], [9.02, 0.883, 7.789], [3.872, 2.546, 8.922], [6.79, 9.165, 1.525], [0.997, 1.366, 8.321], [7.182, 4.762, 10.746], [5.989, 0.162, 3.044], [1.997, 0.075, 3.522], [3.507, 8.273, 10.629], [6.539, 0.402, 7.127], [6.148, 2.874, 7.661], [4.971, 4.86, 9.398], [0.04, 5.756, 3.847], [5.18, 2.812, 5.519], [5.426, 8.894, 4.121], [4.305, 10.554, 7.946], [8.522, 7.339, 10.316], [6.562, 1.195, 10.075], [2.916, 7.794, 7.561], [10.493, 10.942, 9.725], [5.569, 9.741, 10.36], [7.303, 1.306, 4.945], [10.016, 2.233, 10.864], [8.134, 0.383, 0.931], [3.322, 6.039, 4.5], [2.637, 5.808, 9.967], [0.907, 1.199, 1.461], [4.478, 10.983, 5.429], [10.918, 5.99, 8.157], [10.14, 9.406, 0.909]], "Si": [[3.083, 9.748, 0.21], [10.719, 2.469, 5.446]]}}, "run_times": ["melt and quench on the learned potential PET-MAD-S 1.6 (with VASP's single points, to correct its pressure), 6 runs (97 to 102 atoms): 5,794 to 7,443 s each on 4 vCPUs (AMD EPYC).", "r²SCAN+rVV10 relaxation in VASP, 6 runs (97 to 102 atoms): 639 to 1,942 s each on 16 vCPUs (AMD EPYC).", "r²SCAN response to a field in VASP, 4 runs (97 to 102 atoms): 2,532 to 3,478 s each on 16 vCPUs (AMD EPYC).", "r²SCAN+rVV10 force constants in VASP, 4 runs (97 to 102 atoms): 809 to 1,125 s each on 16 vCPUs (AMD EPYC).", "r²SCAN+rVV10 elastic constants in VASP, 6 runs (97 to 102 atoms): 1,278 to 2,686 s each on 16 vCPUs (AMD EPYC, Intel Xeon).", "HSE06 levels in VASP, 4 runs (97 to 102 atoms): 297 to 507 s each on 16 vCPUs (AMD EPYC).", "r²SCAN optical spectrum in VASP, 4 runs (97 to 102 atoms): 771 to 1,336 s each on 16 vCPUs (AMD EPYC)."]}